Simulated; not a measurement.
{"material": "Au(001) on HfN(001) (rock salt structure)", "family": "metal films on conducting carbides and nitrides", "design": {"metal": "Au(001)", "substrate": "HfN(001)"}, "interface": "Au(001) on HfN(001) (rock salt structure)", "metal_structure": "fcc", "model": "A clean film on a clean face, at 0 K. It is strained to a common cell with at least six of its atoms to a layer, and never to a smaller one or a multiple of that, even where the two lattices match, so it usually meets the face at many different sites. The work of adhesion is the work to part them, or twice the metal's surface energy if that is less. The contact angle follows from it by the Young–Dupré equation.", "method": "r²SCAN+rVV10 with PAW at 450 eV, in the DFT code. The learned potential PET-MAD searched for the face's reconstruction and the film's placing, and DFT relaxed the lowest that it found, with the ceramic's lower half held and the film's outer layers rigid. There is no dipole correction. The metal's surface energy is for the film's own strain, by r²SCAN+rVV10, with its own PAW datasets and a smooth cutoff centred on 420 eV. The crystal was strained in the plane as the film is, and its planes' spacing was relaxed. A slab of eight such planes, with one cell in the plane and so no room to reconstruct, was relaxed, and counted from that crystal. With no strain that method gives 1.38 J/m², against 1.39 at 450 eV in the DFT code. Each material's crystal, the ceramic's surface energy and an insulator's band edges were calculated once beforehand, and aren't among this design's timed runs. The crystals and edges are from the DFT code, and a surface energy whose method isn't given above is from the DFT code.", "check_against_measurements": {"summary": "The work of adhesion was compared with published wetting, mostly read at second hand (Samsonov 1980, Xiao 1996, Nicholas 1998, Frage 2002, and others). Nearly all is of liquid drops, whose works were divided by 0.78, the median ratio of the liquids' measured tensions to the calculated surface energies. Only six pairs on these crystals were scored, too few for a verdict. Changes between Ag, Cu, Co and Ni on TiN were 0.89 J/m² off, against 1.68 for predicting none. The one change of substrate was 2.7 J/m² off, against a single doubtful angle for Co on ZrN, so the least change is supported only for a change of metal. On TiN and TiC, Ag, Cu, Co and Sn came out 0.5 to 1.2 J/m² too high. Pairs that reacted in the laboratory or were disputed were left out, though some are allowed here, such as Co on TiC. The angle was not scored, and the height is unchecked. Those six are all on the rock salt structure. Two that were found later, Cu on Mo₂C and Ag on Ti₂SnC, were missed by 0.1 and 0.2 J/m². The second was calculated to wet fully, so its value is just twice silver's surface energy. The other structures are unchecked, as are films of Sb, Bi and compounds.", "properties": {"work of adhesion": {"bar": "missed, with an error in a change of 1.30 J/m² where at most 0.45 was allowed, on 4 independent changes where 8 were needed", "least_change_taken_as_resolved": "1.5 J/m²"}}}, "caution": "Some of these results are doubtful; see the notes after them.", "work_of_adhesion_J_per_m2": 2.84, "work_to_part_J_per_m2": 2.84, "work_to_part_before_sides_relax_J_per_m2": 3.66, "work_to_part_by_PET_MAD_J_per_m2": 1.87, "given_back_as_sides_relax_J_per_m2": {"film": 0.05, "ceramic": 0.76}, "contact_angle_degrees": 23, "metal_surface_energy_J_per_m2": 1.48, "ceramic_surface_energy_mean_of_both_faces_J_per_m2": 2.04, "first_layer_above_highest_ceramic_atom_angstrom": 2.31, "first_layer_to_nearest_ceramic_atom": {"Au–N": {"least_angstrom": 2.77, "mean_angstrom": 3.08, "film_atoms": 9, "film_atoms_near_the_least": 6, "near_means_within_angstrom": 0.35}, "Au–Hf": {"least_angstrom": 2.72, "mean_angstrom": 2.84, "film_atoms": 9, "film_atoms_near_the_least": 8, "near_means_within_angstrom": 0.35}}, "in_the_top_angstrom_of_a_cell_of_the_bare_face": "1 N and 1 Hf", "area_angstrom2": 81.5, "film_principal_strains": [0.0382, 0.0382], "angle_as_laid_between_film_shortest_in_plane_bond_and_face_shortest_repeat_degrees": 45.0, "k_mesh": [3, 3, 1], "structure_relaxed_by_PET_MAD": {"cell_angstrom": [[6.385, 6.385, 0.0], [-6.385, 6.385, 0.0], [0.0, 0.0, 26.6]], "elements": ["N", "N", "N", "N", "N", "N", "N", "N", "Hf", "Hf", "Hf", "Hf", "Hf", "Hf", "Hf", "Hf", "N", "N", "N", "N", "N", "N", "N", "N", "Hf", "Hf", "Hf", "Hf", "Hf", "Hf", "Hf", "Hf", "N", "N", "N", "N", "N", "N", "N", "N", "Hf", "Hf", "Hf", "Hf", "Hf", "Hf", "Hf", "Hf", "N", "N", "N", "N", "N", "N", "N", "N", "Hf", "Hf", "Hf", "Hf", "Hf", "Hf", "Hf", "Hf", "Au", "Au", "Au", "Au", "Au", "Au", "Au", "Au", "Au", "Au", "Au", "Au", "Au", "Au", "Au", "Au", "Au", "Au", "Au", "Au", "Au", "Au", "Au", "Au", "Au", "Au", "Au", "Au", "Au", "Au", "Au", "Au", "Au", "Au", "Au", "Au"], "positions_angstrom": [[-1.596, 4.788, 5.5], [-1.596, 7.981, 5.5], [-4.789, 7.981, 5.5], [1.596, 4.788, 5.5], [1.596, 7.981, 5.5], [1.596, 11.174, 5.5], [-1.596, 11.174, 5.5], [4.789, 7.981, 5.5], [3.193, 9.578, 5.663], [-3.192, 6.385, 5.663], [0.0, 12.77, 5.663], [0.0, 3.192, 5.663], [0.0, 6.385, 5.663], [0.0, 9.578, 5.663], [-3.192, 9.578, 5.663], [3.193, 6.385, 5.663], [-3.193, 3.193, 7.816], [-3.193, 6.385, 7.816], [0.0, 0.0, 7.816], [0.0, 3.193, 7.816], [-0.0, 6.385, 7.816], [0.0, 9.578, 7.816], [3.193, 3.193, 7.816], [3.193, 6.385, 7.816], [-1.596, 4.789, 7.816], [-1.596, 7.982, 7.816], [1.596, 1.596, 7.816], [1.596, 4.789, 7.816], [1.596, 7.982, 7.816], [-4.789, 4.789, 7.816], [4.789, 4.789, 7.816], [-1.596, 1.596, 7.816], [-1.595, 4.79, 10.212], [-1.592, 7.978, 10.2], [1.595, 1.602, 10.195], [1.598, 4.79, 10.206], [1.594, 7.978, 10.201], [-4.785, 4.79, 10.171], [4.786, 4.791, 10.173], [-1.593, 1.601, 10.194], [-3.181, 3.194, 10.082], [-3.177, 6.384, 10.081], [-0.003, 0.013, 10.056], [0.0, 3.218, 10.106], [0.0, 6.364, 10.109], [-0.002, 9.563, 10.061], [3.176, 3.196, 10.084], [3.171, 6.382, 10.085], [3.178, 9.576, 12.248], [-3.21, 6.388, 12.25], [6.387, 6.367, 12.257], [-0.0, 3.19, 12.257], [0.001, 6.384, 12.257], [0.001, 9.6, 12.252], [3.207, 3.189, 12.245], [3.209, 6.39, 12.247], [-1.602, 4.79, 12.683], [-1.593, 7.979, 12.524], [-4.797, 7.986, 12.504], [1.61, 4.787, 12.73], [1.587, 7.976, 12.533], [1.591, 11.175, 12.43], [-1.593, 11.176, 12.434], [4.792, 7.986, 12.501], [2.038, 15.403, 15.062], [4.243, 13.185, 15.042], [-0.057, 17.486, 15.102], [-0.062, 13.326, 14.964], [2.128, 11.094, 15.115], [-2.151, 15.392, 15.057], [4.131, 17.482, 15.099], [6.33, 15.247, 14.978], [2.034, 19.566, 15.058], [2.069, 17.481, 17.12], [4.208, 15.342, 17.055], [6.326, 13.238, 17.114], [-0.057, 15.336, 17.106], [2.065, 13.235, 17.047], [4.203, 11.097, 17.113], [-2.177, 13.232, 17.053], [-0.062, 11.096, 17.004], [2.065, 8.956, 17.056], [2.072, 15.353, 19.05], [4.2, 13.224, 19.05], [-0.057, 17.481, 19.05], [-0.057, 13.224, 19.05], [2.072, 11.096, 19.05], [-2.185, 15.353, 19.05], [4.2, 17.481, 19.05], [6.328, 15.353, 19.05], [2.072, 19.61, 19.05], [2.072, 17.481, 21.1], [4.2, 15.353, 21.1], [6.328, 13.224, 21.1], [-0.057, 15.353, 21.1], [2.072, 13.224, 21.1], [4.2, 11.096, 21.1], [-2.185, 13.224, 21.1], [-0.057, 11.096, 21.1], [2.072, 8.968, 21.1]]}, "structure_relaxed_by_DFT": {"cell_angstrom": [[6.385, 6.385, 0.0], [-6.385, 6.385, 0.0], [0.0, 0.0, 26.6]], "elements": ["N", "N", "N", "N", "N", "N", "N", "N", "Hf", "Hf", "Hf", "Hf", "Hf", "Hf", "Hf", "Hf", "N", "N", "N", "N", "N", "N", "N", "N", "Hf", "Hf", "Hf", "Hf", "Hf", "Hf", "Hf", "Hf", "N", "N", "N", "N", "N", "N", "N", "N", "Hf", "Hf", "Hf", "Hf", "Hf", "Hf", "Hf", "Hf", "N", "N", "N", "N", "N", "N", "N", "N", "Hf", "Hf", "Hf", "Hf", "Hf", "Hf", "Hf", "Hf", "Au", "Au", "Au", "Au", "Au", "Au", "Au", "Au", "Au", "Au", "Au", "Au", "Au", "Au", "Au", "Au", "Au", "Au", "Au", "Au", "Au", "Au", "Au", "Au", "Au", "Au", "Au", "Au", "Au", "Au", "Au", "Au", "Au", "Au", "Au", "Au"], "positions_angstrom": [[-1.596, 4.788, 5.5], [-1.596, 7.981, 5.5], [-4.789, 7.981, 5.5], [1.596, 4.788, 5.5], [1.596, 7.981, 5.5], [1.596, 11.174, 5.5], [-1.596, 11.174, 5.5], [4.789, 7.981, 5.5], [3.193, 9.578, 5.663], [-3.192, 6.385, 5.663], [0.0, 12.77, 5.663], [0.0, 3.192, 5.663], [0.0, 6.385, 5.663], [0.0, 9.578, 5.663], [-3.192, 9.578, 5.663], [3.193, 6.385, 5.663], [-3.193, 3.193, 7.816], [-3.193, 6.385, 7.816], [0.0, 0.0, 7.816], [0.0, 3.193, 7.816], [0.0, 6.385, 7.816], [0.0, 9.578, 7.816], [3.193, 3.193, 7.816], [3.193, 6.385, 7.816], [-1.596, 4.789, 7.816], [-1.596, 7.982, 7.816], [1.596, 1.596, 7.816], [1.596, 4.789, 7.816], [1.596, 7.982, 7.816], [-4.789, 4.789, 7.816], [4.789, 4.789, 7.816], [-1.596, 1.596, 7.816], [-1.597, 4.789, 10.203], [-1.594, 7.979, 10.19], [1.596, 1.598, 10.182], [1.599, 4.788, 10.197], [1.595, 7.979, 10.19], [-4.789, 4.789, 10.15], [4.79, 4.789, 10.153], [-1.594, 1.598, 10.183], [-3.175, 3.194, 10.045], [-3.17, 6.383, 10.044], [-0.001, 0.017, 10.017], [0.002, 3.22, 10.068], [0.003, 6.361, 10.074], [-0.001, 9.556, 10.023], [3.173, 3.198, 10.048], [3.169, 6.38, 10.048], [3.17, 9.577, 12.209], [-3.221, 6.386, 12.209], [6.388, 6.363, 12.216], [0.0, 3.176, 12.217], [0.0, 6.393, 12.218], [0.002, 9.606, 12.211], [3.217, 3.188, 12.207], [3.222, 6.388, 12.207], [-1.598, 4.79, 12.64], [-1.59, 7.979, 12.491], [-4.796, 7.984, 12.466], [1.609, 4.788, 12.694], [1.588, 7.977, 12.494], [1.598, 11.174, 12.388], [-1.596, 11.174, 12.396], [4.794, 7.983, 12.468], [2.048, 15.379, 15.007], [4.224, 13.204, 14.989], [-0.063, 17.483, 15.032], [-0.068, 13.283, 14.934], [2.083, 11.096, 15.063], [-2.167, 15.371, 15.004], [4.171, 17.483, 15.046], [6.322, 15.289, 14.939], [2.047, 19.587, 14.997], [2.063, 17.482, 17.008], [4.2, 15.34, 16.971], [6.325, 13.23, 17.004], [-0.06, 15.345, 17.0], [2.066, 13.239, 16.966], [4.201, 11.096, 17.005], [-2.186, 13.234, 16.971], [-0.065, 11.095, 16.951], [2.065, 8.953, 16.972], [2.07, 15.353, 18.9], [4.199, 13.225, 18.9], [-0.058, 17.481, 18.9], [-0.058, 13.225, 18.9], [2.07, 11.096, 18.9], [-2.187, 15.353, 18.9], [4.199, 17.481, 18.9], [6.327, 15.353, 18.9], [2.07, 19.61, 18.9], [2.07, 17.481, 20.95], [4.199, 15.353, 20.95], [6.327, 13.225, 20.95], [-0.058, 15.353, 20.95], [2.07, 13.225, 20.95], [4.199, 11.096, 20.95], [-2.187, 13.225, 20.95], [-0.058, 11.096, 20.95], [2.07, 8.968, 20.95]]}, "notes_on_the_results": {"warnings": ["The ceramic's top, from which the height is taken, is at its highest Hf, and 0.32 Å above the bare face's. Of the atoms in its outer 1 Å, 8 of 8 Hf have risen by 0.17 to 0.47 Å and 8 of 8 N have sunk by 0.16 to 0.17 Å.", "To fit the cell, the film's area is enlarged by over 5%. The metal's surface energy is that strained film's. The comparison with measurements used unstrained ones, so it doesn't test this one.", "The work to part, the contact angle and any cap on the work of adhesion are the strained film's too. A thick film or a drop would shed the strain, and its values would need a less strained cell."]}, "run_times": ["search of a film's placings with PET-MAD (100 atoms): 40 s on 16 vCPUs (Intel Xeon).", "r²SCAN+rVV10 relaxation of a slab, 5 runs (36 to 100 atoms): 55 to 1,225 s each on 16 vCPUs (Intel Xeon).", "r²SCAN+rVV10 relaxation of a metal's crystal and slab, 2 runs (8 atoms): 31 to 34 s each on 16 vCPUs (Intel Xeon)."]}